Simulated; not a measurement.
{"formula": "LaScO3", "space_group": "Pnma", "property": "relaxed structure and ground state", "method": {"name": "HSEsol", "program": "dft", "in_general": "The crystal is relaxed with density functional theory in a plane-wave PAW code, using HSEsol, a hybrid of PBEsol with a quarter of exact exchange at short range, with spin. DFT starts from a learned potential's guess (PET-MAD or PET-OMat) where that lies near the starting structure, and from the starting structure too where the guess goes far. A few collinear magnetic orders are tried wherever a moment survives, and the relaxation keeps the starting symmetry unless such an order lowers it. All this is at 0 K, for perfectly ordered crystals, without zero-point energy, spin–orbit coupling, a Hubbard U or long-range dispersion forces. Here r²SCAN relaxes each crystal first and searches its magnetic orders. HSEsol then relaxes it again on a coarser k-mesh, and its energy is corrected to the usual mesh by the change that r²SCAN shows between the two. In HSE06, where we tested it, that leaves an error of about 2 meV per atom in an insulator, and up to 20 in a metal. Where both functionals give a crystal no moments and a gap of over 0.15 eV, and r²SCAN shows that the coarser mesh displaces its structure, that is corrected in the same way.", "caveats": ["HSEsol keeps HSE06's screening length, which HSE06's authors chose partly by its agreement with 13 solids' measured band gaps, and this crystal may have been among them."]}, "values": {"volume_Å3_per_atom": 12.94, "density_g_per_cm3": 5.95, "formation_energy_eV_per_atom": -3.777, "band_gap_eV": 5.85, "least_direct_gap_eV": 5.85, "magnetic_order": "none"}, "structure": {"cell": {"a": 5.745, "b": 8.014, "c": 5.622}, "sites": [["La", "4c", 0.0452, 0.25, 0.4883], ["Sc", "4a", 0, 0, 0], ["O", "4c", 0.4669, 0.25, 0.5988], ["O", "8d", 0.2047, 0.5527, 0.7048]], "relaxed_in": "HSEsol", "starting_structure": "a measured one from the Crystallography Open Database", "before_relaxation": {"space_group": "Pnma", "cell": {"a": 5.791, "b": 8.095, "c": 5.68}, "sites": [["La", "4c", 0.0428, 0.25, 0.49], ["Sc", "4a", 0, 0, 0], ["O", "4c", 0.4723, 0.25, 0.5968], ["O", "8d", 0.2042, 0.5521, 0.7073]]}}, "measured": ["Measured at an unlisted temperature: a = 5.791 Å, b = 8.095 Å and c = 5.680 Å (Liferovich and Mitchell, Journal of Solid State Chemistry 177, 2188, 2004; COD 1532823). The relaxed volume is 2.8% smaller. In the measured cell, the relaxed fractional coordinates put every atom within 0.04 Å of its measured place."], "notes_on_the_results": {"notes": ["Relaxed LaScO₃: space group Pnma, 20 atoms in the primitive cell, 12.94 Å³ per atom, 5.95 g/cm³", "Neighbours: La has 8 O at 2.36 to 2.86 Å [2 more O at 3.33 to 3.38 Å]. Sc has 6 O (2 at 2.08 and 4 at 2.09 Å) [ScO₆ octahedron]. O1 has 2 Sc at 2.09 Å (147° apart) and 2 La at 2.36 and 2.50 Å. O2 has 2 Sc at 2.08 and 2.09 Å (149° apart) and 3 La (1 at 2.40, 1 at 2.67 and 1 at 2.86 Å). The shortest La–Sc distance is 3.29 Å and La–La 3.93 Å.", "Formation energy: −3.777 eV per atom, from double hcp La (space group P6_3/mmc), hcp Sc (space group P6_3/mmc, ferromagnetic in the lowest state that our search found in HSEsol, unlike the real metal) and O₂ molecules.", "Magnetism: no moments.", "r²SCAN had relaxed the crystal to 13.32 Å³ per atom.", "Band gap (HSEsol): 5.85 eV, direct, at Γ. On this structure r²SCAN's gap is 4.56 eV, and direct."]}, "run_times": {"this_calculation": ["r²SCAN single point, 4 runs (20 atoms): from 7 s (18 k-points) to 17 s (150 k-points) on 4 vCPUs (AMD EPYC), summing to 53 s.", "r²SCAN relaxation (20 atoms, 36 k-points, 5 steps): 15 s on 4 vCPUs (AMD EPYC).", "HSEsol relaxation (20 atoms, 18 k-points, 6 steps): 4.1 min on 16 vCPUs (AMD EPYC).", "r²SCAN single point with band energies (20 atoms, 36 k-points, bands at 72 k-points): 12 s on 16 vCPUs (AMD EPYC).", "r²SCAN single point with band energies, 2 runs (20 atoms, 36 k-points): 14 s (bands at 15 k-points) and 15 s (bands at 19 k-points) on 4 vCPUs (AMD EPYC).", "HSEsol single point with band energies (20 atoms, 24 k-points, bands at 3 k-points): 50 s on 16 vCPUs (AMD EPYC).", "Together these used 89 vCPU-minutes."]}}